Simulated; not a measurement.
{"property": "adsorption energy beyond DFT", "adsorbate": "HfCl4", "adsorbate_name": "hafnium tetrachloride", "adsorbate_formula": "Cl4Hf", "surface": "bare monoclinic HfO₂(-111)", "series": ["Adsorption of compounds of Hf on bare monoclinic HfO₂(-111), changing the ligands", "Adsorption of the compounds MCl4 on bare monoclinic HfO₂(-111), changing the central atom M", "Adsorption of HfCl4 on bare oxides, changing the oxide", "Adsorption of HfCl4 on bare HfO₂, changing its form and face", "Adsorption of HfCl4 on monoclinic HfO₂(-111), changing how the surface is ended"], "definition": "The energy of the slab with one adsorbate, less those of the relaxed clean slab and the free adsorbate, so that a negative one means binding. It has no zero-point, thermal or spin–orbit term.", "slab": "The slab was cut from the bulk crystal, with 3 trilayers, of which the lowest is held. Its back is bare and relaxed. Its cell has 72 O and 36 Hf, and one adsorbate on one side, which is 0.76 per nm².", "structures": "A value beyond DFT is from single points on r²SCAN+rVV10's lattice and structures, and not at its own minimum. The structure with the adsorbate is the lowest found in which it stays whole, from poses that learned potentials proposed. Its Hf is bonded to 2 O of the surface; 2 of its Cl are each bonded to 1 Hf of the surface; 1 of its Cl is bonded to 2 Hf of the surface.", "methods": {"RPA": "Exact exchange and the RPA's correlation on PBEsol's orbitals, with PAW, cutoffs of 570 eV for the orbitals and 200 eV for the response, and the DFT code's own corrections for that cutoff and for the mesh. It takes the whole slab, without spin, in a cell 24 Å high, with the Γ point, and the free adsorbate in a box. rSE adds renormalised single excitations.", "the functionals": "Plane-wave PAW DFT, with a dipole correction and Gaussian smearing of 0.01 eV, extrapolated to none. r²SCAN+rVV10 relaxed the slabs at a cutoff of 570 eV with the Γ point. rev-vdW-DF2, RPBE-D3, HSE06-D3 and ωB97M-V are self-consistent single points on those structures, at 510 eV (570 for ωB97M-V). D3 is the dftd3 library's, with zero damping for RPBE and Becke–Johnson damping for HSE06. The free adsorbate is in a box, at Γ. The DFT code's cutoffs are the middle of a smooth edge, and its single points have its search for lower electronic states. The slab's runs have no spin, and that with the adsorbate was tested for a magnetic state."}, "known_errors": {"beyond DFT": "This sort of face and adsorbate is unchecked against measurements. Against 13 measured energies of small molecules on bare TiO₂, RPA+rSE erred by 0.23 eV (29%) on average, nearly all by binding too strongly, which missed our marks; RPA erred by 0.06 eV (8%) on average, which met our marks; r²SCAN+rVV10 erred by 0.14 eV (18%) in the same cases. rSE can overshoot in bonds to a metal with an empty d shell. In 76 adsorptions on covalent faces, mostly weak ones (with a median of 0.4 eV), correcting a cluster to CCSD(T) moved RPA+rSE by 0.03 eV (6%) on average, and the RPA alone lay 0.09 eV (17%) from the result. In tests of convergence alone, a finer mesh or a higher response cutoff moved the RPA by 0.01 eV (1%) on average.", "the functionals": "Against 25 measured energies of small molecules on bare MgO, TiO₂ and ZnO, r²SCAN+rVV10 passed our check. It missed them by 0.12 eV on average (20% of their mean), always binding too strongly, and changes between like cases by 0.08 eV (23%). The other methods' errors in the energies were 9% in rev-vdW-DF2, 17% in RPBE-D3, 24% in HSE06-D3 and 19% in ωB97M-V. None of those adsorbates had Cl or Hf, so this case counts as unchecked. In 76 adsorptions of molecules on silicon and, less often, its oxide and nitride, mostly weak ones, the mean differences from our values corrected to CCSD(T) were 8% (0.05 eV) for r²SCAN+rVV10, 10% for rev-vdW-DF2, 12% for ωB97M-V, 15% for RPBE-D3 and 17% for HSE06-D3. In 70 random cases, two searches that were at least as thorough as this one differed by over 0.05 eV in five (by up to 1.2 eV, or about 50%), and in a sixth only one of them found a minimum with the molecule whole. So a lower structure is missed in a few per cent or more. In 25 cases, 1.3 to 2 times the area moved the energy by 0.02 eV on average (1%), and 0.19 at most. In 27 cases on nine crystalline faces, a slab half as thick again moved it by 0.01 eV on average (1%) and 0.08 at most, but on rutile TiO₂(110) the thickness moved it by up to 0.3 eV (12%)."}, "doubts": ["Some of these results are doubtful; see the notes after them."], "adsorption_energy_eV": {"RPA+rSE": -3.59, "RPA": -3.26, "r²SCAN+rVV10": -3.48, "rev-vdW-DF2": -2.89, "RPBE-D3": -2.49, "HSE06-D3": -3.72, "ωB97M-V": -3.75}, "agreement": "All the methods agree on the sign.", "parts_of_RPA+rSE_eV": {"without_correlation": -1.6, "RPA_correlation": -1.66, "single_excitations": -0.33}, "structure": {"about": "In Å, from the slab's nearest atom, with z along the outward normal.", "cell_ang": [[11.87, 0.0, 0.0], [-4.945, 11.033, 0.0], [0.0, 0.0, 30.0]], "adsorbate": ["Hf 1.56 -0.06 1.24", "Cl 0.80 -0.43 3.42", "Cl 1.58 -2.80 1.06", "Cl 1.25 2.45 1.22", "Cl 3.97 0.62 1.60"], "nearest_atoms_of_the_slab": ["O 0.00 0.00 0.00", "O 2.60 -0.71 -0.46", "Hf 1.51 3.11 -1.42", "Hf 4.01 0.75 -1.16", "Hf 0.88 -4.19 -1.40", "O 2.84 -4.73 -0.75", "O -0.47 2.49 -1.23", "O 3.52 2.75 -0.78", "Hf 3.94 -2.85 -0.86", "Hf 0.94 -0.85 -1.74", "O -0.33 -2.39 -1.42", "O 2.10 -2.61 -2.19", "O 5.14 -1.09 -1.00", "O 0.38 4.86 -1.13", "O 1.91 1.14 -2.02", "O 6.02 1.24 -1.25", "O -1.02 -4.70 -0.92"]}, "notes_on_the_results": {"doubts": ["It counts as whole, but has 1 Hf–Cl bond stretched by over 18%, and so has gone part of the way to a reaction."]}, "run_times": ["the RPA on PBEsol's orbitals, in the DFT code (113 atoms): 75 s on one H200.", "the RPA on PBEsol's orbitals, in the DFT code (108 atoms): 78 s on one H100.", "the RPA on PBEsol's orbitals, for the free adsorbate, in the DFT code (5 atoms): 23 s on one H100."]}